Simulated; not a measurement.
{"formula": "C9H12N2O5", "space_group": "P2_1", "property": "refractive index and optical absorption", "method": {"name": "r²SCAN+rVV10 by independent particles, moved to HSE06's gap, without excitons, local fields, phonons or spin–orbit coupling", "program": "dft", "known_error": "In our tests on three crystals of molecules or rare-gas atoms the refractive index was 6 to 9% too high, partly because their relaxed cells are denser than the measured ones."}, "notes": ["Local fields, which are strong in a molecule or a molecular ion, would lower the index most along its bonds, and can halve the birefringence, though they hardly changed a carbonate's.", "The onsets rest on HSE06's gap, which is too narrow in such crystals, and leave out excitons, which lower a real edge and so take back much of that error, or reverse it. In our two tests, that gap lay 0.3 and 0.4 eV above the measured edge of absorption.", "The remaining notes are on the crystal's structure and ground state.", "In a crystal of molecules, the gap in r²SCAN+rVV10 was typically 35 to 45% narrower than by G₀W₀ in our tests."], "structure": {"cell": {"a": 7.314, "b": 6.751, "c": 9.357, "beta": 107.68}, "sites": [["C", "2a", 0.0149, 0, 0.1164], ["C", "2a", 0.0699, 0.4316, 0.7565], ["C", "2a", 0.0764, 0.0115, 0.3914], ["C", "2a", 0.0742, 0.2092, 0.7504], ["C", "2a", 0.1555, 0.1632, 0.1896], ["C", "2a", 0.25, 0.0824, 0.3476], ["C", "2a", 0.2641, 0.527, 0.7884], ["C", "2a", 0.3812, 0.2256, 0.4575], ["C", "2a", 0.4239, 0.2063, 0.8293], ["H", "2a", 0.0105, 0.1363, 0.4311], ["H", "2a", 0.0956, 0.8769, 0.0889], ["H", "2a", 0.096, 0.5463, 0.9849], ["H", "2a", 0.0788, 0.3008, 0.1955], ["H", "2a", 0.112, 0.8982, 0.4785], ["H", "2a", 0.2116, 0.4583, 0.425], ["H", "2a", 0.2477, 0.9646, 0.7752], ["H", "2a", 0.3371, 0.9542, 0.3369], ["H", "2a", 0.3544, 0.3182, 0.1358], ["H", "2a", 0.4662, 0.145, 0.5568], ["H", "2a", 0.4843, 0.2892, 0.4055], ["H", "2a", 0.4493, 0.9838, 0.1296], ["O", "2a", 0.0751, 0.614, 0.2815], ["O", "2a", 0.2838, 0.7056, 0.7778], ["O", "2a", 0.2822, 0.3768, 0.5096], ["O", "2a", 0.2836, 0.1956, 0.1037], ["O", "2a", 0.4271, 0.6111, 0.14], ["N", "2a", 0.2471, 0.1163, 0.7788], ["N", "2a", 0.4222, 0.4088, 0.8415]], "relaxed_in": "r²SCAN+rVV10", "starting_structure": "a measured one from the Crystallography Open Database"}, "values": {"refractive_index_at_long_wavelengths": 1.67, "electronic_permittivity": 2.8, "refractive_index_at_589_nm": 1.69, "refractive_index_at_589_nm_by_polarisation": {"along c": 1.57, "along b": 1.74, "perpendicular to the bc plane": 1.77}, "birefringence_at_long_wavelengths": 0.182, "birefringence_at_589_nm": 0.196, "abbe_number": 50, "onset_of_direct_absorption_at_1_per_μm_eV": 5.39, "onset_above_band_gap_eV": 0.05, "onset_of_direct_absorption_at_10_per_μm_eV": 6.28, "direct_absorption_at_589_nm_per_μm": 0, "efficiency_of_an_ideal_solar_cell_0.5_μm_thick_by_direct_absorption_percent": 0.0}, "ground_state": {"method": "r²SCAN+rVV10", "program": "dft", "energy_above_hull_meV_per_atom": 161, "magnetic_order": "none"}, "notes_on_the_results": {"notes": ["Every transition is moved up by 1.27 eV, which makes the least direct gap 5.36 eV, as in HSE06. The band gap in HSE06 is 5.34 eV, and without phonons nothing is absorbed between the two.", "The transition across r²SCAN+rVV10's least direct gap, at Γ, is weak: its Kane energy 2|p|²/m is 0.03 eV, as a mean over polarisations. The first transition at that point whose mean Kane energy is 1 eV or more lies 1.11 eV higher.", "Some polarisation reaches 1 per μm at 5.36 eV, and at 5.47 eV all of them do, a spread of 0.11 eV. The first polarisation lies along b and the last perpendicular to the ab plane, 90° apart. In between, the strongest absorption falls back to 1.0 per μm, at 5.44 eV.", "Up to 12 eV, the mean ε₂, smoothed by 0.1 eV, has peaks of 0.28 at 5.8 eV, 3.0 at 6.5 eV, 1.5 at 7.6 eV and 1.5 at 9.2 eV.", "The remaining notes are on the crystal's structure and ground state.", "Its volume ends 6% smaller than in the measured structure from which it began. The calculation leaves out thermal and zero-point expansion."]}, "run_times": {"this_property": ["HSE06 single point with band energies (56 atoms, 18 k-points, bands at 8 k-points): 70 s on 16 vCPUs (Intel Xeon).", "r²SCAN+rVV10 single point with independent-particle optics (56 atoms, 36 k-points, 18-point k-mesh for the optics, 207 bands, k·p interpolation between the k-points): 53 s on 16 vCPUs (Intel Xeon).", "r²SCAN+rVV10 single point with independent-particle optics (56 atoms, 36 k-points, 1 k-point for the optics, 79 empty bands): 33 s on 16 vCPUs (Intel Xeon).", "Together these used 42 vCPU-minutes."]}}